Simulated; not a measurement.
{"formula": "Si2ON2", "space_group": "Cmc2_1", "property": "point defect", "of": {"defect": "Zr on Si's site"}, "method": {"name": "HSE06 supercell at one k-point, with the atoms relaxed from where r²SCAN left them after a search in PBEsol, and corrected for its size, with r²SCAN's changes of energy in a larger supercell of 160 atoms", "program": "VASP 6.6.1, with our DFT code for the band gap and the permittivities, and pydefect 0.10.1 for the correction", "known_error": "Twelve levels of V to Ni in five semiconductors, none an oxide or halide, lay 0.2 eV too near the valence band on average and up to 0.75; it binds localised holes less deeply than our study in r²SCAN, by up to 2 eV in the widest gaps; those tests had no larger supercell, no relaxation in the hybrid and no 4d or 5d guest. This method failed a later check on impurities of many sorts, though it would have passed without the cases in Ge. It missed 11 of 52 measured levels, and we allowed at most a fifth. With each missed one put at a band edge, it was off by 17% of the gap on average, and a guess of mid-gap by 24%. That leaves out 54 more, which it hadn't settled or hadn't been run for. Of the 33 in hosts other than Ge it missed 2, and was off by 9%, against that guess's 24%."}, "notes": ["Charges from +2 to −4 were calculated, in a supercell of 80 atoms whose images lie 10.5 Å apart. There, at one mean-value k-point, away from Γ, VASP relaxed 45 defect structures with PBEsol, and then, with r²SCAN, the best at each charge that the defect held. A relaxation stops, often at its first step in the second functional, once it is predicted to gain under 4 meV more in the first or 8 meV in the second, and that gain is counted. One that runs out of steps may have up to 50 meV left. The size correction (after Kumagai and Oba) uses a static permittivity of 5.3 to 6.4 by axis.", "An electron that might trap itself beside it wasn't sought.", "The remaining notes are on the crystal's structure and ground state.", "The gap in r²SCAN is typically 20 to 30% too narrow, by our tests."], "caution": "Some of these results are doubtful; see the notes after them.", "values": {"stable_charges": null, "transition_levels": null}, "structure": {"cell": {"a": 8.885, "b": 5.501, "c": 4.856}, "sites": [["Si", "8b", 0.1768, 0.1506, 0], ["O", "4a", 0, 0.2108, 0.0513], ["N", "8b", 0.2183, 0.1241, 0.6552]], "relaxed_in": "r²SCAN", "starting_structure": "a measured one from the Crystallography Open Database"}, "ground_state": {"method": "r²SCAN", "program": "our DFT code", "energy_above_hull_meV_per_atom": 0, "magnetic_order": "none"}, "notes_on_the_results": {"notes": ["VASP then relaxed the perfect cell and eight of the defect's structures in HSE06, on the same lattice. The perfect cell's atoms moved by up to 0.03 Å, which gained 0.02 eV, and the defect's structures were given the same moves beforehand. The valence-band top is the perfect cell's highest level, moved by r²SCAN's step from its k-point to the true top. The gap of 6.59 eV is HSE06's by our DFT code on r²SCAN's structure, less the 0.02 eV by which relaxing narrowed it at the cell's k-point.", "With r²SCAN, VASP also relaxed the states that are stable or nearly so in a larger supercell, of 160 atoms whose images lie 13.2 Å apart, and corrected them likewise. That changed their energies by −0.04 eV at +1, −0.08 eV at 0, −0.10 eV at −1, −0.06 eV at −2 and −0.08 eV at −3. HSE06 wasn't run in that cell, and its energies at those charges are given the same changes.", "Its levels in HSE06 aren't settled, since the study in r²SCAN, with self-interaction taken out, traps a hole on it, and the hybrid binds it less than that study does, and by under 0.6 eV if at all, starting from a structure from that study.", "Counting from the valence-band top, the study from r²SCAN's energies, in HSE06's gap of 6.61 eV on r²SCAN's structure, has (+1/0) at 0.52 eV; (0/−2) at 5.45 eV. That study's energy at a charge of +1 isn't plain r²SCAN's, whose self-interaction tends to spread a carrier. The trapped hole's energy is taken from its orbital, as calculated in the same structure without that carrier.", "These further numbers aren't settled. By HSE06's own states, at +2, +1, 0, −1, −2, −3 and −4, (+1/0) lies 0.09 eV inside the valence band, and (0/−2) lies 1.15 eV below the conduction-band bottom.", "The functionals r²SCAN and DD-RSH-CAM agree that this defect can turn positive (a donor level) or negative (an acceptor level), but not on its charges: in r²SCAN it is stable at a charge of +1, 0 and −2; in DD-RSH-CAM at +1, 0, −2 and −3. A level counts here however deep it is, and needn't dope the crystal. Further charges may be stable in DD-RSH-CAM. The defect has no settled list of charges in HSE06. Of the levels that can be compared, (+1/0) differs most: r²SCAN and DD-RSH-CAM put it 8% and 12% of the way up their gaps, and differ by 4% of the gap. Levels that aren't settled in HSE06 are left out of this comparison, and the functionals may differ more on those. These results aren't independent: each hybrid starts from r²SCAN's structures and spins and tries no other charge, and r²SCAN takes HSE06's band edges.", "Across a series of dopants on Si's site in this crystal, r²SCAN, HSE06 and DD-RSH-CAM mostly agree on the trend of the levels that all three give as values. Among 9 dopants, 36 pairs of those levels have the same charges and lie at least 5% of the gap apart in some functional, and all three put 34 of these pairs in the same order. That leaves out any level that one of them doesn't settle, on which they may agree less. On whether a dopant can turn positive, negative, both or neither anywhere in the gap, they agree for 6 of the 7 whose stable charges all three give."]}, "run_times": {"this_property": ["Our DFT code, r²SCAN single point (10 atoms, 72 k-points): 4 s on 4 vCPUs (AMD EPYC).", "Our DFT code, HSE06 single point with band energies (10 atoms, 60 k-points, bands at 2 k-points): 28 s on 16 vCPUs (AMD EPYC).", "Our DFT code, r²SCAN single point with band energies (10 atoms, 180 k-points, bands at 4 k-points): 5 s on 4 vCPUs (AMD EPYC).", "Our DFT code, r²SCAN DFPT Γ-point phonons, permittivity and Born charges with their ground state (10 atoms, 72 k-points, further k-points of its own for the field's response): 14 s on 16 vCPUs (AMD EPYC).", "pydefect, finite-size charge corrections, 62 runs: 2 to 4 s each on 4 vCPUs, summing to 2.6 min.", "Its runs, timed or not, include those on the perfect crystal, and the semilocal search for the defect's structures."]}}